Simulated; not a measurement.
{"formula": "Fe4Ni3", "space_group": "I4/mmm", "property": "magnetic moments under pressure", "method": {"name": "r²SCAN, from cells of slightly less and more volume with the shape and atoms relaxed, at 0 K", "program": "dft", "known_error": "In our tests of r²SCAN on three strongly magnetic metals, the net moment's fall with pressure was within 12% of the measured one in two of them, but three times too small in YFe₂, and in 29 crystals whose d ln m/d ln V was 1 or more, another meta-GGA found no magnetic order in half, and typically differed by a factor of two in the rest."}, "notes": ["The remaining notes are on the crystal's structure and ground state.", "r²SCAN puts the magnetic metals Cr, Fe and Co too low in energy beside many of their compounds, so one that has been made can seem unstable, most of all where that element is among its competing phases.", "r²SCAN can give a metal moments that are too large, or that the real one lacks, and can choose the wrong order."], "caution": "Some of these results are doubtful; see the notes after them.", "structure": {"cell": {"a": 2.84, "c": 19.83}, "sites": [["Fe", "4e", 0, 0, 0.1469], ["Fe", "4e", 0, 0, 0.4277], ["Ni", "2a", 0, 0, 0], ["Ni", "4e", 0, 0, 0.2865]], "relaxed_in": "r²SCAN", "starting_structure": "a calculated one from the Alexandria database"}, "values": {"log_moment_slope_with_log_volume": 0.48, "hydrostatic_bulk_modulus_GPa": 187}, "ground_state": {"method": "r²SCAN", "program": "dft", "energy_above_hull_meV_per_atom": 73, "magnetic_order": "ferromagnetic"}, "notes_on_the_results": {"notes": ["With 2% less and more volume (steps of 0.02 in ln V), and the shape and atoms relaxed, in the same magnetic order, the pressure changes by +3.89 and −3.58 GPa, which is a bulk modulus of 187 GPa. Each 1% of volume changes a by 0.22% and c by 0.55%.", "The integral of the spin density's size, which is 2.20 μB per atom, changes by −0.99% when squeezed and by +0.93% when stretched, so d ln m/d ln V is 0.48. The net moment changes by −0.110 and +0.098 μB per formula unit.", "In this method a strain lowers the structure's energy, so it is mechanically unstable, and these results are for it with its symmetry kept.", "The remaining notes are on the crystal's structure and ground state.", "Another structure of this formula, one from Alexandria in space group P-1, lies 43 meV per atom below the crystal."]}, "run_times": {"this_property": ["r²SCAN relaxation in a fixed cell, 7 runs (7 atoms, 1,152 k-points, spin-polarised): from 18 s to 23 s (both of those: 3 steps) on 16 vCPUs, summing to 2.3 min."]}}